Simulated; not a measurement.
{"material": "amorphous Si₂Ta₂O₉ on Si₃Ge", "family": "amorphous insulators on silicon, germanium and other cubic channels", "design": {"channel": "Si3Ge", "host": "Ta", "guest": "Si", "share": 0.5, "nitrogen": 0}, "what": "one periodic stack of amorphous Si₂Ta₂O₉ and Si₃Ge(001), with two interfaces", "formula": "Ta18Ge24O97Si82", "method": "A stack is periodic, with two abrupt interfaces on Si₃Ge(001), and has no native oxide, interlayer, hydrogen or fixed charge. The insulator has just enough extra anions to take the electrons of the faces' cut bonds. The channel is an unstrained, ordered cell of eight atoms, and not a random alloy. The insulator was melted and quenched between the faces by the learned potential PET-MAD, with every mass set to 25 u, under restraints that keep the channel whole, its back bonds free of anions, the anions apart and the film unpolarised. Then r²SCAN relaxed it for up to about eight steps at one k-point, with the channel's inner planes held, and lined up the two sides by the potentials at their atoms. The insulator's edges are medians over 6 cells of the glass alone, which PET-MAD quenched and r²SCAN relaxed. They are from PBE0 with 1/ε∞ of exact exchange, in one snapshot of PET-MAD's zero-point and 300 K vibrations. The channel's edges are HSE06's at r²SCAN's lattice, with the valence edge raised as spin–orbit coupling raises r²SCAN's. The code is our DFT code, but for the channel's lattice and spin–orbit shift and the glass's ε∞, which are VASP's.", "check_against_measurements": {"summary": "This method failed its check, against internal photoemission from one group on 12 channels and photoemission from seven groups on silicon. Between channels, a change in the insulator's conduction edge over the channel's valence edge was 0.68 eV off (root mean square), where 0.5 was allowed and predicting no change gives 0.70. A change of insulator was 0.69 eV off for electrons, against 0.64, and 0.87 for holes, against 0.92. Without silica, both were about twice as far off as predicting no change. Against internal photoemission, the conduction edges of insulators other than silica lay 0.5 eV too low on silicon, on average, and 0.5 eV too high on germanium. Barriers for holes were 0.7 eV too high on average, and Al₂O₃'s and HfO₂'s on silicon 0.9 to 2.3 eV too high. Nine of the alloy channels weren't compared, SiGe among them. The channel's gap, which the barrier for electrons subtracts, is unchecked, as are the density, the permittivity and the bonds.", "properties": {}}, "caveats": ["The potential feels no long-range field, and it sets where the ions near the interface end up, and so the interface's dipole. Melting eight pairs again in r²SCAN moved their mean barriers by up to 0.7 eV, and the standard errors leave that out.", "A stack has a gap if r²SCAN gives it over 0.3 eV at its one k-point. The others are averaged in, and the mean is unsound if they are the majority.", "By our own rule, a cell is partly crystallised if its cations' strongest Bragg peak is over half a perfect crystal's. Glassy ones have 0.15 to 0.4 of it, and some lie between.", "The hybrid's gaps of these glasses can miss those of real films by about 2 eV either way. Silica's is 9.9 eV against a measured 8.9 (Afanas'ev and Stesmans, 2000)."], "against_photoemission": "This very pair wasn't compared. In the check's Si₀.₆Hf₀.₄O₂ on Si, the insulator's conduction edge over the channel's valence edge is 0.28 eV above one group's measured value, and the barrier for holes is 1.22 eV above one group's measured value. In the check's SiO₂ on Si, the insulator's conduction edge over the channel's valence edge is 0.11 eV below the median of 3 series of measurements (whose values span 0.2 eV), and the barrier for holes is 1.13 eV above the median of 5 series of measurements (whose values span 0.5 eV). In the check's Ta₂O₅ on Si, the barrier for holes is 0.53 eV above one group's measured value. This design may miss by another amount.", "this_stack": {"electron_barrier_ev": 0.753, "hole_barrier_ev": 5.09, "r2scan_gap_at_one_k_point_ev": 0.512}, "mean_of_all_stacks": {"electron_barrier_ev": 1.018, "hole_barrier_ev": 4.824, "percent_with_a_gap": 60.0}, "partly_crystallised": false, "strongest_bragg_peak_of_the_cations": 0.23, "mean_atom_of_the_channel_faces": {"bonds_to_insulator_anions": 2.062, "bonds_to_insulator_cations": 0.0, "bonds_along_the_face": 0.0, "share_with_under_four_bonds": 0.188}, "largest_force_left_ev_angstrom": 0.078, "quench_ps": 13.8, "structure_from_learned_potential": {"lattice_angstrom": [[10.99, 0.0, 0.0], [0.0, 10.99, 0.0], [0.0, 0.0, 32.03]], "sites_fractional": [["Si", 0.9766, 0.9633, 0.4472], ["Si", 0.2784, 0.2786, 0.4222], ["Si", 0.0206, 0.5196, 0.4219], ["Si", 0.2253, 0.7259, 0.4268], ["Si", 0.5309, 0.0246, 0.4362], ["Si", 0.7411, 0.2253, 0.434], ["Si", 0.4708, 0.4857, 0.4234], ["Si", 0.7592, 0.7887, 0.4293], ["Ge", 0.1237, 0.3728, 0.3819], ["Si", 0.3883, 0.1258, 0.3889], ["Ge", 0.1174, 0.8837, 0.3901], ["Si", 0.3727, 0.6315, 0.3836], ["Ge", 0.629, 0.3708, 0.3899], ["Si", 0.8864, 0.1192, 0.3918], ["Ge", 0.6184, 0.8846, 0.3862], ["Si", 0.8741, 0.6407, 0.3882], ["Si", 0.9947, 0.244, 0.3436], ["Ge", 0.2532, 0.0026, 0.3457], ["Si", 0.001, 0.7552, 0.3435], ["Ge", 0.2514, 0.5032, 0.3405], ["Si", 0.5046, 0.2501, 0.3437], ["Ge", 0.7557, 0.0069, 0.3443], ["Si", 0.5003, 0.7539, 0.3431], ["Ge", 0.7519, 0.5044, 0.3455], ["Si", 0.1236, 0.1264, 0.3002], ["Si", 0.3764, 0.3736, 0.3002], ["Si", 0.1236, 0.6264, 0.3002], ["Si", 0.3764, 0.8736, 0.3002], ["Si", 0.6236, 0.1264, 0.3002], ["Si", 0.8764, 0.3736, 0.3002], ["Si", 0.6236, 0.6264, 0.3002], ["Si", 0.8764, 0.8736, 0.3002], ["Si", 0.9986, 0.0014, 0.2583], ["Si", 0.2514, 0.2486, 0.2583], ["Si", 0.9986, 0.5014, 0.2583], ["Si", 0.2514, 0.7486, 0.2583], ["Si", 0.4986, 0.0014, 0.2583], ["Si", 0.7514, 0.2486, 0.2583], ["Si", 0.4986, 0.5014, 0.2583], ["Si", 0.7514, 0.7486, 0.2583], ["Ge", 0.1236, 0.3736, 0.2154], ["Si", 0.3764, 0.1264, 0.2154], ["Ge", 0.1236, 0.8736, 0.2154], ["Si", 0.3764, 0.6264, 0.2154], ["Ge", 0.6236, 0.3736, 0.2154], ["Si", 0.8764, 0.1264, 0.2154], ["Ge", 0.6236, 0.8736, 0.2154], ["Si", 0.8764, 0.6264, 0.2154], ["Si", 0.9986, 0.2486, 0.1716], ["Ge", 0.2514, 0.0014, 0.1716], ["Si", 0.9986, 0.7486, 0.1716], ["Ge", 0.2514, 0.5014, 0.1716], ["Si", 0.4986, 0.2486, 0.1716], ["Ge", 0.7514, 0.0014, 0.1716], ["Si", 0.4986, 0.7486, 0.1716], ["Ge", 0.7514, 0.5014, 0.1716], ["Si", 0.1236, 0.1264, 0.1287], ["Si", 0.3764, 0.3736, 0.1287], ["Si", 0.1236, 0.6264, 0.1287], ["Si", 0.3764, 0.8736, 0.1287], ["Si", 0.6236, 0.1264, 0.1287], ["Si", 0.8764, 0.3736, 0.1287], ["Si", 0.6236, 0.6264, 0.1287], ["Si", 0.8764, 0.8736, 0.1287], ["Si", 0.9949, 0.0047, 0.0883], ["Si", 0.2565, 0.2483, 0.0856], ["Si", 0.0028, 0.4979, 0.0848], ["Si", 0.2531, 0.7462, 0.0887], ["Si", 0.4987, 0.0038, 0.0846], ["Si", 0.7518, 0.2519, 0.0882], ["Si", 0.4973, 0.5041, 0.0869], ["Si", 0.75, 0.753, 0.0835], ["Ge", 0.1285, 0.3635, 0.0396], ["Si", 0.3849, 0.1379, 0.0396], ["Ge", 0.1021, 0.8546, 0.0507], ["Si", 0.3964, 0.651, 0.045], ["Ge", 0.6068, 0.3548, 0.0463], ["Si", 0.8858, 0.1409, 0.0453], ["Ge", 0.616, 0.8743, 0.038], ["Si", 0.8947, 0.6373, 0.042], ["Si", 0.0311, 0.2132, 0.9941], ["Ge", 0.2351, 0.9907, 0.0128], ["Si", 0.0093, 0.6918, 0.9813], ["Ge", 0.2476, 0.5314, 0.0098], ["Si", 0.5216, 0.2284, 0.9816], ["Ge", 0.7444, 0.0349, 0.0026], ["Si", 0.4655, 0.8198, 0.9824], ["Ge", 0.7391, 0.5047, 0.0164], ["O", 0.2088, 0.1774, 0.8942], ["O", 0.5992, 0.6001, 0.5362], ["O", 0.948, 0.3964, 0.6756], ["O", 0.572, 0.4579, 0.8103], ["O", 0.33, 0.8801, 0.9851], ["O", 0.0249, 0.8443, 0.4747], ["O", 0.4634, 0.39, 0.6804], ["O", 0.9967, 0.2785, 0.9494], ["O", 0.4575, 0.1691, 0.8285], ["O", 0.1428, 0.6319, 0.9862], ["Si", 0.5086, 0.0061, 0.6913], ["O", 0.0612, 0.508, 0.5911], ["O", 0.0836, 0.7437, 0.724], ["O", 0.8768, 0.4667, 0.5367], ["Si", 0.1583, 0.6244, 0.7407], ["O", 0.3689, 0.3863, 0.4392], ["Ta", 0.801, 0.3945, 0.7035], ["O", 0.227, 0.3952, 0.633], ["Ta", 0.5293, 0.018, 0.833], ["O", 0.8969, 0.9285, 0.5584], ["O", 0.0196, 0.8363, 0.9731], ["O", 0.653, 0.1591, 0.9827], ["Si", 0.548, 0.3787, 0.6372], ["O", 0.1366, 0.8686, 0.5455], ["O", 0.1448, 0.4078, 0.8967], ["Si", 0.6125, 0.8258, 0.6399], ["O", 0.3413, 0.3808, 0.7692], ["Si", 0.136, 0.6489, 0.8338], ["O", 0.3632, 0.3832, 0.8589], ["O", 0.1088, 0.3283, 0.5372], ["O", 0.6708, 0.557, 0.9702], ["O", 0.8132, 0.7098, 0.5478], ["Si", 0.1282, 0.0668, 0.648], ["O", 0.2716, 0.0901, 0.6305], ["O", 0.502, 0.2453, 0.617], ["O", 0.5739, 0.5408, 0.8858], ["O", 0.145, 0.5091, 0.7094], ["O", 0.7367, 0.5508, 0.7171], ["O", 0.3821, 0.9977, 0.8881], ["O", 0.8876, 0.3897, 0.7591], ["O", 0.0011, 0.7473, 0.597], ["Ta", 0.7099, 0.7074, 0.7367], ["Ta", 0.3934, 0.8109, 0.7572], ["O", 0.0995, 0.9847, 0.6897], ["O", 0.6033, 0.0291, 0.8861], ["Ta", 0.5202, 0.5322, 0.94], ["O", 0.0692, 0.6537, 0.5188], ["O", 0.3313, 0.3044, 0.5654], ["Si", 0.8464, 0.4219, 0.4895], ["Si", 0.1665, 0.9163, 0.8055], ["O", 0.8838, 0.035, 0.7321], ["O", 0.535, 0.917, 0.9509], ["O", 0.7286, 0.8401, 0.6098], ["O", 0.8063, 0.4225, 0.8364], ["Ta", 0.4515, 0.3398, 0.8105], ["O", 0.1759, 0.7898, 0.83], ["O", 0.488, 0.9614, 0.4806], ["O", 0.6629, 0.016, 0.7994], ["O", 0.6826, 0.7333, 0.4695], ["O", 0.514, 0.7312, 0.6196], ["O", 0.9774, 0.1005, 0.8938], ["Ta", 0.1223, 0.3592, 0.6778], ["Ta", 0.4035, 0.2832, 0.7203], ["Si", 0.1272, 0.7867, 0.5037], ["Si", 0.2739, 0.4702, 0.887], ["Si", 0.0256, 0.8846, 0.5795], ["O", 0.0117, 0.6362, 0.8597], ["O", 0.6621, 0.9068, 0.5353], ["Si", 0.5154, 0.9206, 0.5288], ["O", 0.6343, 0.1279, 0.4483], ["O", 0.8047, 0.2044, 0.7981], ["O", 0.5481, 0.96, 0.6451], ["O", 0.8353, 0.9098, 0.4448], ["O", 0.4531, 0.1494, 0.9438], ["Si", 0.6346, 0.6045, 0.4868], ["O", 0.657, 0.7708, 0.6836], ["O", 0.924, 0.8379, 0.8939], ["O", 0.4759, 0.6946, 0.9552], ["O", 0.8018, 0.2843, 0.4777], ["O", 0.4442, 0.8836, 0.8104], ["Si", 0.4949, 0.0261, 0.9215], ["Ta", 0.7457, 0.1054, 0.7526], ["Ta", 0.9837, 0.9587, 0.9301], ["O", 0.7349, 0.6541, 0.7957], ["O", 0.0299, 0.9309, 0.7861], ["O", 0.4679, 0.0345, 0.5591], ["Ta", 0.001, 0.8965, 0.7299], ["O", 0.2494, 0.9128, 0.7643], ["O", 0.7365, 0.5073, 0.4738], ["O", 0.5183, 0.3654, 0.9606], ["O", 0.9463, 0.6352, 0.9395], ["O", 0.2045, 0.026, 0.8352], ["O", 0.2491, 0.5871, 0.8573], ["Ta", 0.2107, 0.4298, 0.5753], ["O", 0.2354, 0.1014, 0.5463], ["O", 0.7837, 0.6464, 0.8803], ["O", 0.0642, 0.9906, 0.6109], ["O", 0.0171, 0.0736, 0.4826], ["O", 0.9692, 0.4478, 0.4631], ["O", 0.9967, 0.2964, 0.8367], ["O", 0.8529, 0.803, 0.733], ["O", 0.4226, 0.8958, 0.7082], ["Ta", 0.1322, 0.1759, 0.5106], ["O", 0.6272, 0.0185, 0.7198], ["Ta", 0.3768, 0.1519, 0.5886], ["O", 0.3005, 0.6702, 0.7454], ["Si", 0.7727, 0.8481, 0.5616], ["O", 0.741, 0.2398, 0.7159], ["O", 0.2506, 0.7678, 0.4766], ["Ta", 0.9566, 0.6122, 0.5591], ["O", 0.8397, 0.0045, 0.9583], ["O", 0.1309, 0.6117, 0.4347], ["O", 0.3435, 0.5069, 0.9297], ["O", 0.5096, 0.5626, 0.465], ["O", 0.0727, 0.202, 0.6533], ["Si", 0.8811, 0.328, 0.8057], ["Si", 0.2367, 0.0342, 0.8845], ["O", 0.2266, 0.2699, 0.7119], ["Ta", 0.472, 0.636, 0.573], ["O", 0.5108, 0.4892, 0.6059], ["Si", 0.9174, 0.6896, 0.8936], ["O", 0.4311, 0.1306, 0.6938], ["O", 0.3106, 0.5658, 0.562], ["O", 0.1059, 0.086, 0.9817], ["O", 0.2262, 0.2186, 0.466], ["O", 0.1568, 0.9464, 0.9128], ["O", 0.5483, 0.7332, 0.7558], ["O", 0.1124, 0.5921, 0.7875], ["Ta", 0.699, 0.5513, 0.84], ["O", 0.5274, 0.2529, 0.7594], ["Ta", 0.056, 0.2562, 0.8922], ["O", 0.4514, 0.792, 0.5426], ["O", 0.6871, 0.3881, 0.6546]]}, "structure_after_r2scan": {"lattice_angstrom": [[10.99, 0.0, 0.0], [0.0, 10.99, 0.0], [0.0, 0.0, 32.03]], "sites_fractional": [["Si", 0.9727, 0.9614, 0.4423], ["Si", 0.2785, 0.2741, 0.4207], ["Si", 0.0195, 0.5146, 0.4211], ["Si", 0.2228, 0.7189, 0.4264], ["Si", 0.5271, 0.0201, 0.4335], ["Si", 0.7339, 0.2205, 0.4323], ["Si", 0.4683, 0.4806, 0.4227], ["Si", 0.7568, 0.7834, 0.4277], ["Ge", 0.1215, 0.3676, 0.3815], ["Si", 0.3863, 0.1222, 0.3874], ["Ge", 0.1172, 0.8775, 0.3902], ["Si", 0.3726, 0.6287, 0.3839], ["Ge", 0.6266, 0.3688, 0.3897], ["Si", 0.8825, 0.1167, 0.3924], ["Ge", 0.6164, 0.8796, 0.3849], ["Si", 0.8739, 0.637, 0.388], ["Si", 0.9913, 0.24, 0.3432], ["Ge", 0.2504, 0.9994, 0.345], ["Si", 1.0, 0.7528, 0.3431], ["Ge", 0.25, 0.5011, 0.3406], ["Si", 0.5034, 0.249, 0.3429], ["Ge", 0.7543, 0.0055, 0.3436], ["Si", 0.4975, 0.7505, 0.3421], ["Ge", 0.7509, 0.5025, 0.3451], ["Si", 0.1236, 0.1264, 0.3002], ["Si", 0.3764, 0.3736, 0.3002], ["Si", 0.1236, 0.6264, 0.3002], ["Si", 0.3764, 0.8736, 0.3002], ["Si", 0.6236, 0.1264, 0.3002], ["Si", 0.8764, 0.3736, 0.3002], ["Si", 0.6236, 0.6264, 0.3002], ["Si", 0.8764, 0.8736, 0.3002], ["Si", 0.9986, 0.0014, 0.2583], ["Si", 0.2514, 0.2486, 0.2583], ["Si", 0.9986, 0.5014, 0.2583], ["Si", 0.2514, 0.7486, 0.2583], ["Si", 0.4986, 0.0014, 0.2583], ["Si", 0.7514, 0.2486, 0.2583], ["Si", 0.4986, 0.5014, 0.2583], ["Si", 0.7514, 0.7486, 0.2583], ["Ge", 0.1236, 0.3736, 0.2154], ["Si", 0.3764, 0.1264, 0.2154], ["Ge", 0.1236, 0.8736, 0.2154], ["Si", 0.3764, 0.6264, 0.2154], ["Ge", 0.6236, 0.3736, 0.2154], ["Si", 0.8764, 0.1264, 0.2154], ["Ge", 0.6236, 0.8736, 0.2154], ["Si", 0.8764, 0.6264, 0.2154], ["Si", 0.9986, 0.2486, 0.1716], ["Ge", 0.2514, 0.0014, 0.1716], ["Si", 0.9986, 0.7486, 0.1716], ["Ge", 0.2514, 0.5014, 0.1716], ["Si", 0.4986, 0.2486, 0.1716], ["Ge", 0.7514, 0.0014, 0.1716], ["Si", 0.4986, 0.7486, 0.1716], ["Ge", 0.7514, 0.5014, 0.1716], ["Si", 0.1236, 0.1264, 0.1287], ["Si", 0.3764, 0.3736, 0.1287], ["Si", 0.1236, 0.6264, 0.1287], ["Si", 0.3764, 0.8736, 0.1287], ["Si", 0.6236, 0.1264, 0.1287], ["Si", 0.8764, 0.3736, 0.1287], ["Si", 0.6236, 0.6264, 0.1287], ["Si", 0.8764, 0.8736, 0.1287], ["Si", 0.9962, 0.0051, 0.0879], ["Si", 0.2546, 0.2459, 0.085], ["Si", 0.0027, 0.4944, 0.0844], ["Si", 0.2494, 0.7511, 0.0888], ["Si", 0.5009, 0.999, 0.0847], ["Si", 0.749, 0.2525, 0.0889], ["Si", 0.4968, 0.5033, 0.0877], ["Si", 0.7504, 0.7499, 0.0838], ["Ge", 0.1198, 0.3504, 0.0374], ["Si", 0.3787, 0.1253, 0.04], ["Ge", 0.0833, 0.8408, 0.0497], ["Si", 0.3886, 0.6435, 0.0458], ["Ge", 0.5942, 0.3439, 0.0475], ["Si", 0.8749, 0.1361, 0.0456], ["Ge", 0.6159, 0.866, 0.038], ["Si", 0.8855, 0.6261, 0.0415], ["Si", 0.0035, 0.2085, 0.9905], ["Ge", 0.242, 0.9571, 0.019], ["Si", 0.9946, 0.677, 0.9806], ["Ge", 0.2286, 0.5304, 0.0161], ["Si", 0.5045, 0.2087, 0.9834], ["Ge", 0.7351, 0.0278, 0.0039], ["Si", 0.4664, 0.7919, 0.9865], ["Ge", 0.7281, 0.488, 0.0169], ["O", 0.196, 0.1616, 0.8941], ["O", 0.6038, 0.5892, 0.5349], ["O", 0.9417, 0.3815, 0.6717], ["O", 0.5756, 0.4271, 0.8091], ["O", 0.3287, 0.848, 0.9903], ["O", 0.0185, 0.8424, 0.473], ["O", 0.4622, 0.3701, 0.677], ["O", 0.9789, 0.2808, 0.9457], ["O", 0.4466, 0.1442, 0.8255], ["O", 0.1303, 0.6191, 0.985], ["Si", 0.4984, 0.9816, 0.6895], ["O", 0.0585, 0.5, 0.5879], ["O", 0.0722, 0.7294, 0.7221], ["O", 0.8691, 0.456, 0.535], ["Si", 0.144, 0.6091, 0.7394], ["O", 0.3658, 0.3823, 0.4388], ["Ta", 0.7944, 0.3725, 0.6995], ["O", 0.2164, 0.384, 0.6306], ["Ta", 0.516, 0.994, 0.8342], ["O", 0.8861, 0.9212, 0.5588], ["O", 0.9983, 0.822, 0.9725], ["O", 0.6403, 0.1486, 0.9839], ["Si", 0.5432, 0.3583, 0.6327], ["O", 0.1259, 0.858, 0.545], ["O", 0.1396, 0.39, 0.8916], ["Si", 0.6009, 0.8023, 0.6362], ["O", 0.3475, 0.3615, 0.7653], ["Si", 0.1294, 0.6326, 0.831], ["O", 0.3581, 0.362, 0.8544], ["O", 0.102, 0.317, 0.5347], ["O", 0.6685, 0.5264, 0.9676], ["O", 0.8123, 0.7043, 0.5412], ["Si", 0.1183, 0.0505, 0.6475], ["O", 0.2609, 0.0704, 0.6297], ["O", 0.4953, 0.2256, 0.6136], ["O", 0.5759, 0.5157, 0.8847], ["O", 0.1355, 0.4943, 0.7078], ["O", 0.7246, 0.5257, 0.7148], ["O", 0.3689, 0.9796, 0.888], ["O", 0.8809, 0.3681, 0.7554], ["O", 0.989, 0.7341, 0.5957], ["Ta", 0.6973, 0.6841, 0.7334], ["Ta", 0.3811, 0.7932, 0.7564], ["O", 0.0842, 0.9725, 0.6901], ["O", 0.5897, 0.0063, 0.8868], ["Ta", 0.5144, 0.5087, 0.9391], ["O", 0.0607, 0.6469, 0.5163], ["O", 0.3217, 0.2878, 0.5651], ["Si", 0.8423, 0.4147, 0.4871], ["Si", 0.1621, 0.9011, 0.8036], ["O", 0.8649, 0.0144, 0.7362], ["O", 0.5202, 0.8914, 0.9511], ["O", 0.7126, 0.8145, 0.6043], ["O", 0.8085, 0.4148, 0.834], ["Ta", 0.4512, 0.3156, 0.8081], ["O", 0.1807, 0.7692, 0.8239], ["O", 0.4803, 0.954, 0.4775], ["O", 0.6492, 0.9996, 0.8], ["O", 0.6749, 0.7284, 0.4671], ["O", 0.4977, 0.7105, 0.6172], ["O", 0.9654, 0.0885, 0.8923], ["Ta", 0.1164, 0.3447, 0.6756], ["Ta", 0.4028, 0.2627, 0.7166], ["Si", 0.1182, 0.7817, 0.5016], ["Si", 0.2687, 0.4512, 0.8822], ["Si", 0.0143, 0.8715, 0.5785], ["O", 0.0113, 0.6325, 0.8597], ["O", 0.6569, 0.9019, 0.5313], ["Si", 0.5097, 0.9087, 0.5249], ["O", 0.6293, 0.122, 0.4477], ["O", 0.7814, 0.1974, 0.7967], ["O", 0.5397, 0.9368, 0.6433], ["O", 0.8306, 0.9042, 0.4437], ["O", 0.4426, 0.127, 0.9443], ["Si", 0.6339, 0.5978, 0.4848], ["O", 0.6494, 0.7451, 0.6791], ["O", 0.9166, 0.8322, 0.8939], ["O", 0.4771, 0.6682, 0.9575], ["O", 0.7937, 0.2787, 0.4763], ["O", 0.4373, 0.8566, 0.8101], ["Si", 0.4815, 0.0023, 0.9226], ["Ta", 0.7245, 0.0916, 0.7529], ["Ta", 0.9712, 0.9544, 0.934], ["O", 0.715, 0.637, 0.7926], ["O", 0.0244, 0.9085, 0.7845], ["O", 0.4582, 0.0164, 0.557], ["Ta", 0.985, 0.8804, 0.729], ["O", 0.2483, 0.9109, 0.7631], ["O", 0.7381, 0.5054, 0.4704], ["O", 0.4977, 0.3461, 0.9619], ["O", 0.9346, 0.6228, 0.9376], ["O", 0.1909, 0.0061, 0.8361], ["O", 0.2444, 0.5648, 0.8509], ["Ta", 0.2036, 0.4172, 0.5719], ["O", 0.2277, 0.0871, 0.5454], ["O", 0.7814, 0.64, 0.8754], ["O", 0.0523, 0.9724, 0.6118], ["O", 0.0151, 0.0694, 0.4802], ["O", 0.9671, 0.4397, 0.4618], ["O", 0.9873, 0.2748, 0.8324], ["O", 0.8398, 0.7809, 0.7311], ["O", 0.4083, 0.8753, 0.7061], ["Ta", 0.1312, 0.166, 0.5075], ["O", 0.6148, 0.9944, 0.7191], ["Ta", 0.3649, 0.1315, 0.5865], ["O", 0.2858, 0.6544, 0.7453], ["Si", 0.7643, 0.8372, 0.5574], ["O", 0.7384, 0.2166, 0.7116], ["O", 0.2446, 0.7636, 0.4763], ["Ta", 0.9497, 0.6019, 0.5561], ["O", 0.8182, 0.9927, 0.9573], ["O", 0.1304, 0.6037, 0.4357], ["O", 0.3413, 0.4933, 0.9231], ["O", 0.5065, 0.5524, 0.4657], ["O", 0.0652, 0.1867, 0.6525], ["Si", 0.872, 0.3128, 0.8031], ["Si", 0.2222, 0.0175, 0.8857], ["O", 0.2262, 0.2564, 0.7083], ["Ta", 0.4684, 0.6186, 0.5687], ["O", 0.5079, 0.4696, 0.6015], ["Si", 0.9124, 0.6861, 0.8926], ["O", 0.4259, 0.1096, 0.6902], ["O", 0.3077, 0.5498, 0.5578], ["O", 0.0562, 0.0764, 0.9763], ["O", 0.2315, 0.2093, 0.465], ["O", 0.146, 0.9314, 0.9152], ["O", 0.5351, 0.7155, 0.7507], ["O", 0.0937, 0.5753, 0.7855], ["Ta", 0.6944, 0.5366, 0.8394], ["O", 0.528, 0.2244, 0.7558], ["Ta", 0.0424, 0.2416, 0.8901], ["O", 0.4523, 0.7767, 0.5388], ["O", 0.6828, 0.3666, 0.6501]]}, "definitions": "The barrier for holes is the channel's valence edge less the insulator's, and that for electrons is the insulator's conduction edge less the channel's. By our own rule, the glass's valence edge passes over one filled level for every 20 anions, which in oxides usually puts it 0.2 to 0.7 eV under the highest, and with nitrogen can put it further. Its conduction edge passes over up to as many empty levels that are spread over fewer than ten atoms.", "run_times": ["r²SCAN and HSE06 on the channel's crystal in our DFT code (8 atoms): 120 s on 16 vCPUs (Intel Xeon).", "melt, quench and vibrations of the glass with PET-MAD, 6 runs (104 atoms): 1,718 to 2,191 s each on 4 vCPUs (AMD EPYC).", "r²SCAN relaxation of the glass in our DFT code, 6 runs (104 atoms): 182 to 539 s each on 16 vCPUs (AMD EPYC, Intel Xeon).", "levels of the glass in our DFT code, once with HSE06 and twice with dielectric-dependent PBE0, 6 runs (104 atoms): 229 to 577 s each on 16 vCPUs (AMD EPYC, Intel Xeon).", "melt and quench of the insulator on the channel with PET-MAD, 10 runs (221 atoms): 585 to 1,958 s each on 16 vCPUs (AMD EPYC, Intel Xeon).", "r²SCAN relaxation of the stack in our DFT code, 10 runs (221 atoms): 124 to 564 s each on 16 vCPUs (AMD EPYC, Intel Xeon)."]}